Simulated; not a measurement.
{"formula": "TlY3O6", "space_group": "R-3", "property": "electric field gradients and quadrupole couplings", "method": {"name": "r²SCAN", "program": "dft", "known_error": "In our tests on 74 crystals, 83 quadrupole couplings of various elements lay typically 10% from the measured ones, and within 25% four times in five, though small ones can be far off."}, "notes": ["The gradients are for atoms at rest. Vzz is the tensor's principal value of largest size. A coupling is the size of eQVzz/h, for the isotope's tabulated quadrupole moment Q (Stone, IAEA, INDC(NDS)-0833, 2021). A site's number counts its element's sites in the structure's order.", "Spin–orbit coupling is left out, which can move the gradients at and beside Tl. In our tests it moved some heavy elements' by next to nothing, and Bi's in Bi₂Se₃ by over half.", "We haven't compared a gradient at Tl1 and Tl2 with measurement, so the known error doesn't cover it.", "The remaining notes are on the crystal's structure and ground state.", "The gap in r²SCAN is typically 20 to 30% too narrow, by our tests."], "structure": {"cell": {"a": 9.609, "c": 11.24}, "sites": [["Tl", "3a", 0, 0, 0], ["Tl", "3b", 0, 0, 0.5], ["Y", "18f", 0.0402, 0.2657, 0.2076], ["O", "18f", 0.0253, 0.2206, 0.4023], ["O", "18f", 0.0284, 0.1887, 0.8683]], "relaxed_in": "r²SCAN", "starting_structure": "a calculated one from the Alexandria database"}, "values": {"sites": {"Tl1": {"Vzz_1e21_V_per_m2": -14.0, "asymmetry": 0.0}, "Tl2": {"Vzz_1e21_V_per_m2": 15.4, "asymmetry": 0.0}, "Y": {"Vzz_1e21_V_per_m2": -7.6, "asymmetry": 0.62}, "O1": {"Vzz_1e21_V_per_m2": 4.92, "asymmetry": 0.1, "Vzz_axis": "towards a neighbouring Tl", "isotope": "17O", "quadrupole_coupling_size_MHz": 3.04, "highest_NQR_line_MHz": 0.912}, "O2": {"Vzz_1e21_V_per_m2": 4.43, "asymmetry": 0.17, "Vzz_axis": "at 15° to its shortest bond (to Tl)", "isotope": "17O", "quadrupole_coupling_size_MHz": 2.74, "highest_NQR_line_MHz": 0.818}}}, "ground_state": {"method": "r²SCAN", "program": "dft", "energy_above_hull_meV_per_atom": 30, "magnetic_order": "none"}, "notes_on_the_results": {"notes": ["By Löwdin's projections, O1's p orbital along the axis of Vzz holds 1.59 electrons, and the two across it 1.71 each on average; O2's p orbital along the axis of Vzz holds 1.60 electrons, and the two across it 1.71 each on average. These counts move charge from anions to cations, so they compare only between sites with like neighbours, and to about 0.03 electron. In our tests an imbalance of under 0.2 electron followed the gradient poorly."]}, "run_times": {"this_property": ["r²SCAN single point with electric field gradients (20 atoms, 128 k-points): 20 s on 4 vCPUs (Intel Xeon).", "r²SCAN single point (20 atoms, 128 k-points): 26 s on 4 vCPUs (Intel Xeon).", "Together these used 3.1 vCPU-minutes."]}}